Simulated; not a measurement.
{"formula": "ErScO2Se", "space_group": "P2_1/m", "property": "refractive index and optical absorption", "method": {"name": "r²SCAN by independent particles, moved to HSE06's gap, without excitons, local fields, phonons or spin–orbit coupling", "program": "our DFT code", "known_error": "We have no test with 4f electrons held in the core, and in our tests on 54 other crystals with direct gaps over 1.2 eV, it missed the refractive index measured below the gap by 3% on average."}, "notes": ["The 4f electrons of Er are held in the core, so every transition from or to them is missing, and the real crystal can absorb light below these onsets.", "The onsets share the error of HSE06's gap. In our tests on six semiconductors with 4f electrons in the core, HSE06's gap was narrower than the measured one, mostly an edge of absorption, by 0.35 eV on average and by up to 0.6.", "Coordinates of k are in the reciprocal axes of the conventional cell.", "The remaining notes are on the crystal's structure and ground state.", "Er is calculated as trivalent, with its 4f electrons held in the core, so their moment and levels are left out. Its PAW file is pslibrary's, regenerated with an added f projector that was set by agreement with VASP.", "The gap in r²SCAN is usually too narrow, but the 4f levels that are left out, above all Pr's and Tb's, can really lie inside a wide gap, and make the real one narrower still."], "values": {"refractive_index_at_long_wavelengths": 2.28, "electronic_permittivity": 5.22, "refractive_index_at_589_nm": 2.38, "refractive_index_at_589_nm_by_polarisation": {"nearly perpendicular to the bc plane": 2.31, "along b": 2.35, "at 3° from c": 2.49}, "birefringence_at_long_wavelengths": 0.144, "birefringence_at_589_nm": 0.178, "abbe_number": 18, "onset_of_direct_absorption_at_1_per_μm_eV": 3.8, "onset_above_band_gap_eV": 0.5, "onset_of_direct_absorption_at_10_per_μm_eV": 4.37, "direct_absorption_at_589_nm_per_μm": 0, "efficiency_of_an_ideal_solar_cell_0.5_μm_thick_by_direct_absorption_percent": 0.2}, "structure": {"cell": {"a": 6.303, "b": 3.901, "c": 7.258, "beta": 109.87}, "sites": [["Er", "2e", 0.1857, 0.25, 0.4317], ["Sc", "2e", 0.1595, 0.25, 0.9243], ["O", "2e", 0.9729, 0.25, 0.1074], ["O", "2e", 0.9841, 0.25, 0.6307], ["Se", "2e", 0.5355, 0.25, 0.2559]], "relaxed_in": "r²SCAN", "starting_structure": "a calculated one from the Alexandria database"}, "ground_state": {"method": "r²SCAN", "program": "our DFT code", "energy_above_hull_meV_per_atom": 0, "magnetic_order_without_4f_moments": "none"}, "notes_on_the_results": {"notes": ["Every transition is moved up by 0.47 eV, which makes the least direct gap 3.78 eV, as in HSE06. The band gap in HSE06 is 3.29 eV, and without phonons nothing is absorbed between the two.", "The transition across r²SCAN's least direct gap, at the zone-boundary point k = (0.5, 0, 0), is allowed: its Kane energy 2|p|²/m is 1.27 eV, as a mean over polarisations.", "Some polarisation reaches 1 per μm at 3.78 eV, and at 4.16 eV all of them do, a spread of 0.38 eV. The first polarisation lies along b and the last at 25° from a, 90° apart.", "Up to 11 eV, the mean ε₂, smoothed by 0.1 eV, has peaks of 6.7 at 4.7 eV, 7.2 at 5.2 eV and 6.1 at 9.0 eV."]}, "run_times": {"this_property": ["Our DFT code, HSE06 single point with band energies (10 atoms, 54 k-points, bands at 7 k-points): 2.6 min on 16 vCPUs (Intel Xeon).", "Our DFT code, r²SCAN single point with independent-particle optics (10 atoms, 100 k-points, 50-point k-mesh for the optics, 105 bands, k·p interpolation between the k-points): 38 s on 4 vCPUs (Intel Xeon).", "Our DFT code, r²SCAN single point with independent-particle optics (10 atoms, 100 k-points, 1 k-point for the optics, 38 empty bands): 15 s on 4 vCPUs (Intel Xeon).", "Together these used 46 vCPU-minutes."]}}